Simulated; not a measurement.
{"formula": "K2NaRuCl6", "space_group": "C2/m", "property": "band gap", "method": {"name": "HSE06, without phonons or spin–orbit coupling", "program": "dft", "known_error": "In our one test on a magnet of a 4d or 5d metal HSE06's gap was about 2 eV wider than the measured one, and in 44 magnetic insulators of 3d metals it missed by 0.7 eV on average."}, "notes": ["The least direct gap is taken within one spin.", "An atomic sphere holds only a third to three quarters of a 4d or 5d ion's spin.", "Coordinates of k are in the reciprocal axes of the conventional cell.", "The remaining notes are on the crystal's structure and ground state.", "r²SCAN+rVV10 can choose the wrong magnetic order, or give one to a crystal that really has none."], "caution": "The crystal's structure or ground state is in some doubt; see the notes after the results.", "values": {"band_gap_eV": 1.9, "gap_type": "indirect", "valence_top_at": "zone-boundary point k = (1, 0, 0)", "conduction_bottom_at": "Γ", "least_direct_gap_eV": 2.07, "least_direct_gap_at": "zone-boundary point k = (1, 0, 0)", "sizes_of_the_largest_moments_within_atomic_spheres_μB": {"Ru": 0.77}}, "structure": {"cell": {"a": 11.988, "b": 6.938, "c": 7.22, "beta": 124.8}, "sites": [["K", "4i", 0.2456, 0, 0.7419], ["Na", "2a", 0, 0, 0], ["Ru", "2d", 0, 0.5, 0.5], ["Cl", "4i", 0.2678, 0, 0.1912], ["Cl", "8j", 0.0428, 0.2601, 0.3147]], "relaxed_in": "r²SCAN+rVV10", "starting_structure": "a calculated one from the Alexandria database"}, "ground_state": {"method": "r²SCAN+rVV10", "program": "dft", "energy_above_hull_meV_per_atom": 22, "band_gap_eV": 0.4, "magnetic_order": "ferromagnetic", "kind_of_order_is_decided_in_this_method": false}, "notes_on_the_results": {"notes": ["Both edges belong to the minority spin.", "The remaining notes are on the crystal's structure and ground state.", "The crystal's relaxation began in space group Fm-3m with 10 atoms in the primitive cell, and didn't keep that symmetry.", "The magnetic order is undecided, since the lowest states are too close to rank with confidence.", "The gap depends on the order: in r²SCAN+rVV10 and on the same k-points, another state, with opposed spins and no net moment, has a gap that is 0.15 eV wider.", "The ground state leaves out spin–orbit coupling, which is strong on Ru, and can change or remove the moments, and with them the order and any gap."]}, "run_times": {"this_property": ["HSE06 single point with band energies (10 atoms, 3×3×3 k-mesh, bands at 6 k-points, spin-polarised): 38 s on 16 vCPUs (Intel Xeon)."]}}